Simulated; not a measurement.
{"what": "The passage of one S atom through monolayer h-BN with a divacancy.", "series": ["Non-metal atoms through monolayer h-BN with a divacancy (the atom changes)", "S atoms through openings in monolayer h-BN (the opening changes)", "S atoms through sheets with a divacancy (the sheet changes)"], "method": "Plane-wave PAW DFT in VASP 6.6.1, with Gaussian smearing of 0.01 eV, and a correction of the energy for the cell's dipole. Structures, and every value that names no other method, are from r²SCAN+rVV10 on Γ alone, at its own lattice constant. Structures, paths and vibrations are on quicker settings (450 eV, coarser grids and softer datasets), and the values under energies are single points at 500 eV. At each minimum and top the next lower total moment was tried too. So was the next higher, if the free guest and the empty sheet have that much, if moments were opposed, or if the gap for turning a spin was under 1.2 eV. Where a low-lying state had two or more unpaired electrons on separate atoms, one start with those opposed was tried as well. The values of HSE06+D3(BJ), rev-vdW-DF2, RPBE+D3(0) are single points at those structures, from r²SCAN+rVV10's lowest spin state and any of another total within 0.4 eV, and not their own minima or saddles. D3 is added by the library dftd3, with no three-body term. The periodic cell is neutral, with one guest, and the sheet free-standing, with no substrate or field. Spin is collinear, with no spin–orbit coupling. Energies are static, with no zero-point or thermal terms, except where they say so.", "search": "The learned potential PET-MAD-S 1.6 proposed the structures: it dropped the atom on up to ten spots of each face (or of one, where they're alike) and put it at 16 random places in the sheet, all within 2.5 Å of the defect's middle, and relaxed 1 way through, of which 1 had its minima relaxed in DFT. The minima and tops given here were then relaxed in r²SCAN+rVV10, with every atom free and the cell fixed, by our own optimiser. A hop's images were roughly relaxed across it, each with a spring to its proposed place, and its saddle was then converged with no spring. A saddle's order was tested only in the guest's own vibrations. The atom was also dropped into the widest channel in r²SCAN+rVV10 itself, and straight over the potential's best landing if that lay within the sheet and no other drop had reached it. The path is the lowest over all those hops, which may be joined through copies by symmetry. Hops that looked far lower than the highest weren't climbed. No path was tried on which the atom stays behind in place of one of the sheet's, or carries one away, so a lower route may exist.", "lab_check": "This kind missed its only measured barrier: r²SCAN+rVV10 gives 4.2 eV for H through flat graphene, four times the 1.0 eV that one lab infers for it (Sun et al., arXiv:1912.09220), perhaps of another process. H's binding to graphene is within 3% of a value inferred from its lifetime on graphite, and Si's bond in graphene's vacancy within 4% of its imaged length. Six of seven observed sites or moments are right. The exception is H on h-BN, which is seen on B in a thin film, and here rests unbonded. Nothing is checked for the chalcogenides, or for a barrier at a defect.", "known_errors": "The search can miss a lower path or minimum. Two random cases that were searched again, harder and from another seed, gave the same within 1 meV, which is too few to say how often. The cell's size is still untested for atoms. The other functionals are at the main one's lattice constant, so part of their spread is strain. In graphene and h-BN, RPBE gains about 0.8 eV for each Å by which the sheet's bonds lengthen in all, which can be most of a low barrier, and rev-vdW-DF2 a third of that. ", "definitions": "A minimum counts if the guest has pulled none of the sheet's atoms from its place and lies within 3.3 Å of the defect's axis, or else only where no other was found. A landing is the lowest such one that an atom dropped from that side relaxed into, which can lie within the sheet, or any lower one on the paths at over 0.5 Å from the middle on that side, if the way from there has the same top. A barrier is the path's top over that landing, so it leaves out the energy to get away again afterwards. The binding energy is the free atom's and the empty sheet's, less that of the deepest minimum that counts, which needn't lie on the path. A height is over the sheet's middle plane, as that lies about the atom. ", "empty_sheet": {"cell": "B35N35", "lattice_constant_A": 2.498, "faces_are_alike": true, "widest_straight_channel_radius_to_the_nuclei_A": 1.8, "buckling_A": 0.03, "cell_moment_muB": 0, "gap_between_the_cells_levels_at_Γ_eV": {"r²SCAN+rVV10": 2.36, "HSE06+D3(BJ)": 3.51}, "about": "It was relaxed from the lowest form that an earlier search, in our DFT code, had found from starts near the plain cut. One whose atoms have hopped to other sites could be lower.", "largest_move_as_the_opening_relaxed_A": 0.34}, "free_atom_moment_muB": {"r²SCAN+rVV10": 2.0, "HSE06+D3(BJ)": 2.0, "rev-vdW-DF2": 2.0, "RPBE+D3(0)": 2.0}, "outcome": "In r²SCAN+rVV10 no hump of the path rises 0.02 eV over its highest minimum, so that minimum is given as its top. In r²SCAN+rVV10 the top lies 6.7 eV under the free atom, so the barrier and any rate are only those of moving between two bound sites, and not of getting free. In r²SCAN+rVV10 the opening holds the atom 6.0 eV more tightly than the perfect sheet's face does, so getting away costs more than passing.", "energies": {"barrier_from_above_eV": {"r²SCAN+rVV10": 0.0, "HSE06+D3(BJ)": 0.0, "rev-vdW-DF2": 0.0, "RPBE+D3(0)": 0.0}, "binding_energy_eV": {"r²SCAN+rVV10": 6.74, "HSE06+D3(BJ)": 6.88, "rev-vdW-DF2": 6.39, "RPBE+D3(0)": 5.89}, "top_over_the_free_atom_eV": {"r²SCAN+rVV10": -6.74, "HSE06+D3(BJ)": -6.88, "rev-vdW-DF2": -6.39, "RPBE+D3(0)": -5.89}, "deepest_minimum_over_an_adatom_on_the_perfect_sheet_eV": {"r²SCAN+rVV10": -5.99, "HSE06+D3(BJ)": -6.11, "rev-vdW-DF2": -5.42, "RPBE+D3(0)": -5.17}, "top_over_an_adatom_on_the_perfect_sheet_eV": {"r²SCAN+rVV10": -5.99, "HSE06+D3(BJ)": -6.11, "rev-vdW-DF2": -5.42, "RPBE+D3(0)": -5.17}}, "agreement": {"barrier_from_above": "The 4 functionals span 0.000 eV, and agree on the sign.", "binding_energy": "The 4 functionals span 0.99 eV (15% of r²SCAN+rVV10's value), and agree on the sign.", "top_over_the_free_atom": "The 4 functionals span 0.99 eV (15% of r²SCAN+rVV10's value), and agree on the sign."}, "landing_from_above": {"height_A": 0.31, "nearest_neighbours_A": {"B": [1.88, 1.88], "N": [1.96, 1.96]}, "moment_in_the_guest's_paw_sphere_muB": 0.0, "guest_bader_charge_e": -0.51, "largest_move_of_a_sheet_atom_A": 0.45, "sheet_bonds_opened": ["B–B from 1.94 to 2.75 Å"], "cell_moment_muB": 0, "gap_between_the_cells_levels_at_Γ_eV": {"r²SCAN+rVV10": 2.9, "HSE06+D3(BJ)": 3.82}}, "top_of_the_path": {"height_A": 0.31, "nearest_neighbours_A": {"B": [1.88, 1.88], "N": [1.96, 1.96]}, "moment_in_the_guest's_paw_sphere_muB": 0.0, "guest_bader_charge_e": -0.51, "largest_move_of_a_sheet_atom_A": 0.45, "sheet_bonds_opened": ["B–B from 1.94 to 2.75 Å"], "cell_moment_muB": 0, "gap_between_the_cells_levels_at_Γ_eV": {"r²SCAN+rVV10": 2.9, "HSE06+D3(BJ)": 3.82}, "energy_of_deforming_the_sheet_alone_eV": 1.51}, "path": {"about": "From above to below, in r²SCAN+rVV10 on the quicker settings. Energies count from the landing from above, and the images' include the smearing's entropy. Images are only roughly relaxed, on springs, and can lie a few per cent over a saddle. Of two humps in a hop that mirror each other only one was climbed.", "steps": [{"minimum_eV": 0.0, "height_A": 0.31, "nearest_neighbours_A": {"B": [1.88, 1.88], "N": [1.96, 1.96]}}, {"hop": "climbed", "top_eV": "at one of its ends", "images_height_A": [0.31, 0.15, -0.0, -0.15, -0.31], "images_eV": [0.0, 0.01, 0.02, 0.01, 0.0], "images_cell_moment_muB": [0.0, 0.0, 0.0, 0.0, 0.0]}, {"minimum_eV": 0.0, "height_A": -0.31, "nearest_neighbours_A": {"B": [1.88, 1.88], "N": [1.96, 1.96]}}], "crosses_this_far_from_the_axis_A": 0.1}, "structures": {"about": "Cartesian positions in Å, from r²SCAN+rVV10, of the guest and then of 24 of the sheet's atoms about its way.", "cell": [[14.99, 0.0, 0.0], [-7.495, 12.982, 0.0], [0.0, 0.0, 14.0]], "empty": ["B -1.98 2.48 0.00", "N -0.88 1.57 0.00", "N -1.92 3.93 0.01", "B 1.91 -3.95 0.01", "B 0.84 -1.61 0.00", "N 1.96 -2.52 0.01", "B 1.81 0.07 0.00", "N 3.16 -0.43 0.00", "B 0.48 2.24 -0.01", "N 1.76 1.56 -0.01", "N 0.55 3.78 -0.01", "B 3.23 -1.86 0.01", "B 4.38 0.32 0.00", "B 3.02 2.39 -0.01", "N 4.32 1.76 0.00", "N -4.36 -0.31 0.00", "N -3.00 -2.36 -0.01", "B -3.14 0.48 0.00", "N -1.80 -0.02 -0.01", "N -3.26 1.88 0.01", "B -0.56 -3.82 -0.01", "N 0.64 -4.62 0.00", "B -1.70 -1.53 -0.01", "N -0.47 -2.30 -0.01"], "landing_from_above": ["S 0.08 -0.04 0.35", "B -1.80 2.47 0.09", "N -0.51 1.81 0.08", "N -1.84 3.94 0.05", "B 1.84 -3.95 0.05", "B 0.48 -1.86 0.10", "N 1.79 -2.49 0.11", "B 1.85 0.52 0.09", "N 3.05 -0.31 0.11", "B 0.66 2.59 -0.03", "N 1.92 1.90 -0.07", "N 0.64 4.02 -0.08", "B 3.05 -1.76 0.12", "B 4.34 0.39 0.05", "B 3.17 2.58 -0.09", "N 4.39 1.82 -0.03", "N -4.33 -0.38 0.06", "N -3.16 -2.56 -0.07", "B -3.04 0.32 0.10", "N -1.82 -0.46 0.08", "N -3.06 1.77 0.13", "B -0.65 -4.04 -0.08", "N 0.62 -4.71 -0.03", "B -1.91 -1.86 -0.02", "N -0.68 -2.61 -0.06"], "top_of_the_path": ["S 0.08 -0.04 0.35", "B -1.80 2.47 0.09", "N -0.51 1.81 0.08", "N -1.84 3.94 0.05", "B 1.84 -3.95 0.05", "B 0.48 -1.86 0.10", "N 1.79 -2.49 0.11", "B 1.85 0.52 0.09", "N 3.05 -0.31 0.11", "B 0.66 2.59 -0.03", "N 1.92 1.90 -0.07", "N 0.64 4.02 -0.08", "B 3.05 -1.76 0.12", "B 4.34 0.39 0.05", "B 3.17 2.58 -0.09", "N 4.39 1.82 -0.03", "N -4.33 -0.38 0.06", "N -3.16 -2.56 -0.07", "B -3.04 0.32 0.10", "N -1.82 -0.46 0.08", "N -3.06 1.77 0.13", "B -0.65 -4.04 -0.08", "N 0.62 -4.71 -0.03", "B -1.91 -1.86 -0.02", "N -0.68 -2.61 -0.06"]}, "run_times": ["r²SCAN+rVV10 relaxations of the perfect sheet's unit in VASP, at eight lattice constants (2 atoms): 412 s on 8 vCPUs (AMD EPYC).", "r²SCAN+rVV10 relaxation in VASP, with any trials of other spin states, 6 runs (70 to 71 atoms): 876 to 6,913 s each on 16 vCPUs (AMD EPYC).", "a search for resting places and paths, by the learned potential PET-MAD-S 1.6 (71 atoms): 119 s on 8 vCPUs (AMD EPYC).", "r²SCAN+rVV10 relaxation of one image across its path, in VASP, 3 runs (71 atoms): 474 to 596 s each on 16 vCPUs (AMD EPYC, Intel Xeon).", "single points in VASP, with any trials of other spin states, by r²SCAN+rVV10, rev-vdW-DF2, RPBE+D3(0), 2 runs (70 to 71 atoms): 836 to 3,489 s each on 16 vCPUs (AMD EPYC, Intel Xeon).", "single points in VASP, with any trials of other spin states, by r²SCAN+rVV10, HSE06+D3(BJ), 2 runs (70 to 71 atoms): 473 to 504 s each on 32 vCPUs (AMD EPYC).", "single points in VASP, with any trials of other spin states, by r²SCAN+rVV10 (70 atoms): 3,363 s on 16 vCPUs (Intel Xeon).", "single points in VASP, with any trials of other spin states, by r²SCAN+rVV10, rev-vdW-DF2, RPBE+D3(0) (1 atoms): 563 s on 8 vCPUs (AMD EPYC).", "single points in VASP, with any trials of other spin states, by r²SCAN+rVV10, HSE06+D3(BJ) (1 atoms): 256 s on 8 vCPUs (AMD EPYC).", "single points in VASP, with any trials of other spin states, by r²SCAN+rVV10 (1 atoms): 139 s on 8 vCPUs (AMD EPYC)."]}